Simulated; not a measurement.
{"material": "amorphous SiO₂/largely crystalline HfO₂ with an oxide layer of 75% B and 25% Ga", "family": "dipole layers between amorphous silica and largely crystalline hafnia", "design": {"dopant": "B", "codopant": "Ga", "share": 25}, "added_cations_1e14_per_cm2": {"B": 5.44, "Ga": 1.81}, "method": "Learned potentials made this structure. NEP89 quenched the two films, and PET-MAD relaxed them, and then, with every mass set to 25 u, melted the middle of the stack at 5000 K, held it at 3200 K for 4.5 ps, cooled it to 1400 K in 9 ps and then to 100 K, and relaxed it. r²SCAN at 500 eV (PAW, Γ point, dipole correction) then relaxed it for up to 12 steps, towards 0.12 eV/Å. Atoms tagged 0 stayed where the potentials put them, and those tagged 2 moved as one body. The undoped stacks' and crystalline oxides' values were calculated beforehand in the DFT code, with the same PAW files. A threshold shift is the vacuum step of a blank, which is the same stack with a layer of HfO₂, less this stack's.", "check_against_measurements": "This method missed its check: for six elements, differences between mean shifts were 0.32 V off, where 0.25 was allowed and predicting no change gives 0.44. That supports a large change's direction, and not its size. The other quantities are unchecked. No measured shift was compared for B. No measured shift was compared for Ga.", "limits": "There is no silicon channel, gate metal or fixed charge, and the layer was put at the interface by hand. The potentials have no explicit long-range electrostatics. PET-MAD's energies favour large dipoles more than r²SCAN's do, so it probably exaggerates differences between layers. The slab's free faces can set its gap. The melt's height is fixed by an assumed volume for each oxide, which the added thickness mostly repeats.", "note": "This is one small glass. Its step scatters from glass to glass by 0.6 to 1.2 V, depending on the layer, so only the mean of many is a prediction. A state's shares are as the DFT code divides it among the atoms, and another division would give other shares.", "zero_of_the_shifts": "The blank only adds HfO₂ to HfO₂, which should shift nothing, yet its vacuum step lies 0.26 ± 0.05 V from that of the stack with no layer, for an unknown cause. So the zero of these shifts is unsure by about that much, and those from the blank were mostly more negative than the measured ones.", "threshold_shift_of_all_cells_V": {"mean": 0.026, "standard_error": 0.08, "cells": 128, "mean_from_the_stack_with_no_layer": 0.29}, "r2SCAN": {"vacuum_step_hafnia_less_silica_eV": -0.168, "slab_gap_eV": 3.599, "highest_filled_state_shares": {"O": 0.95, "Si": 0.0, "Hf": 0.05, "B": 0.0, "Ga": 0.0}, "lowest_empty_state_shares": {"O": 0.55, "Si": 0.42, "Hf": 0.02, "B": 0.0, "Ga": 0.0}, "threshold_shift_V": -0.798, "largest_force_left_eV_per_angstrom": 0.099, "dopants": {"B": {"effective_coordination_number": 3.1, "oxygen_bond_angstrom": 1.388, "share_of_its_oxygens_on_Si": 0.18, "share_of_its_oxygens_on_Hf": 0.71}, "Ga": {"effective_coordination_number": 3.93, "oxygen_bond_angstrom": 1.852, "share_of_its_oxygens_on_Si": 0.14, "share_of_its_oxygens_on_Hf": 0.71}}, "Si_O_Si_bridges": 43, "oxygens_on_one_Si": 9, "O_O_bonds": 0}, "HSE06_on_that_structure": {"vacuum_step_hafnia_less_silica_eV": -0.221, "slab_gap_eV": 4.631}, "structure_from_the_learned_potentials": {"cell_angstrom": [10.5, 10.5, 29.0], "elements": "O Si Si Si O O O Si O O O O O O O Si O O Si Si O O Si O O Si O O Si O Si O Si O Si O O O Si O O O O O Si Si O O O Si O O O O Si O O Si O O O O O Si O Si O Si Si Si O O O O Hf O O O Hf Hf O Hf O Hf Hf O O Hf O O O O Hf O O O O Hf Hf O O O Hf O O Hf O O O O Hf O Hf Hf O O Hf Hf Hf O O O O O O O O O Hf O O Hf Hf Hf Hf O O O O Hf O O O O B O O O O Ga B O O B O O B B O O B O Ga O", "tags": "00010101100101010011101101110001011110000001000010010101011110101100010112121211111222221212111212222222112122211212121121221211112122121122211111111111111111111111", "positions_angstrom": [[7.743, 0.365, 5.799], [9.655, 6.299, 8.418], [7.18, 1.645, 6.674], [9.282, 7.245, 11.475], [1.966, 5.513, 6.001], [2.79, 3.832, 10.025], [10.245, 7.582, 7.633], [2.697, 9.524, 10.534], [1.826, 0.314, 11.096], [6.762, 8.245, 5.605], [7.498, 1.3, 8.252], [0.634, 2.599, 10.932], [8.402, 5.485, 7.767], [6.143, 10.218, 12.853], [0.429, 5.288, 8.339], [2.079, 3.167, 11.265], [3.124, 0.401, 7.026], [3.268, 7.054, 7.763], [1.437, 7.724, 12.6], [5.146, 6.253, 11.451], [8.352, 6.401, 12.478], [9.973, 4.476, 6.048], [7.498, 5.058, 12.703], [5.502, 7.728, 12.011], [5.882, 6.712, 7.592], [8.992, 2.447, 13.424], [8.892, 8.812, 11.732], [7.247, 10.273, 10.385], [1.796, 0.036, 7.895], [5.55, 1.588, 6.475], [4.544, 6.226, 8.35], [2.267, 8.172, 11.29], [3.195, 3.532, 8.442], [9.194, 6.781, 9.905], [3.593, 5.898, 13.889], [2.302, 6.887, 13.702], [8.282, 2.7, 14.838], [1.057, 1.199, 8.79], [6.973, 10.341, 8.801], [4.412, 6.795, 5.465], [4.245, 4.676, 7.968], [9.366, 8.758, 5.613], [4.045, 2.17, 8.551], [6.358, 5.177, 11.543], [7.913, 9.271, 6.194], [8.308, 4.665, 6.37], [7.144, 5.593, 5.566], [2.264, 9.379, 8.941], [3.181, 4.651, 14.869], [2.872, 6.86, 6.186], [5.365, 10.351, 8.443], [4.651, 6.396, 9.931], [7.734, 9.245, 7.842], [4.231, 9.786, 10.958], [6.051, 6.814, 5.98], [9.7, 0.385, 10.425], [7.751, 3.126, 6.344], [8.515, 10.372, 11.429], [0.655, 8.927, 13.333], [3.798, 9.202, 13.519], [6.769, 5.199, 14.191], [1.903, 3.441, 7.43], [8.394, 3.715, 12.527], [0.908, 4.65, 6.907], [3.98, 5.55, 12.359], [4.93, 9.245, 12.37], [0.64, 10.018, 6.924], [0.274, 8.526, 6.433], [4.538, 0.976, 7.593], [0.61, 1.07, 10.322], [1.712, 7.989, 5.795], [0.273, 6.808, 11.958], [0.796, 0.567, 19.72], [2.056, 5.751, 21.714], [6.67, 2.799, 15.96], [10.029, 2.256, 21.507], [6.965, 6.972, 15.792], [2.057, 9.252, 21.716], [2.919, 5.279, 16.982], [4.611, 2.244, 19.395], [2.95, 7.043, 16.29], [10.08, 5.757, 19.363], [3.03, 2.706, 18.274], [3.522, 9.25, 23.114], [6.187, 0.507, 22.012], [7.302, 2.258, 21.714], [4.774, 5.756, 21.53], [6.187, 7.505, 22.012], [2.382, 1.572, 15.837], [4.817, 0.504, 23.486], [0.384, 2.288, 17.594], [7.633, 4.007, 23.531], [9.867, 9.22, 19.33], [5.765, 3.927, 19.929], [1.623, 6.009, 18.454], [7.299, 9.257, 21.717], [4.893, 6.646, 14.604], [3.522, 2.25, 23.114], [8.779, 2.255, 23.095], [10.072, 7.506, 23.461], [7.631, 0.508, 23.53], [10.028, 5.754, 21.507], [3.521, 5.75, 23.112], [4.774, 9.256, 21.531], [8.717, 0.356, 19.482], [2.214, 0.882, 17.798], [2.374, 7.5, 23.53], [0.272, 9.769, 17.537], [2.374, 4.0, 23.53], [4.818, 7.502, 23.487], [0.943, 0.5, 21.995], [4.671, 5.308, 17.769], [3.537, 8.786, 15.538], [0.942, 4.0, 21.992], [5.753, 2.082, 17.751], [2.374, 0.5, 23.535], [4.567, 9.24, 19.288], [8.779, 5.754, 23.094], [1.853, 2.924, 14.636], [0.422, 3.91, 19.91], [10.073, 4.002, 23.463], [5.543, 9.358, 15.415], [10.07, 0.505, 23.462], [4.818, 4.004, 23.488], [5.934, 7.4, 19.817], [4.775, 2.257, 21.531], [3.199, 7.75, 19.179], [9.897, 9.467, 15.257], [6.211, 5.588, 18.976], [0.905, 7.627, 19.867], [2.057, 2.249, 21.716], [9.985, 2.106, 19.464], [0.942, 7.501, 21.992], [8.778, 9.255, 23.094], [7.158, 0.632, 18.177], [7.301, 5.756, 21.715], [8.591, 1.016, 12.632], [8.234, 4.867, 19.268], [7.632, 7.505, 23.529], [6.187, 4.006, 22.013], [10.028, 9.255, 21.507], [9.041, 7.459, 19.078], [3.471, 0.485, 19.467], [6.144, 9.332, 18.024], [2.022, 7.165, 19.142], [2.657, 3.068, 12.688], [7.2, 4.434, 17.246], [5.344, 2.155, 14.682], [5.957, 0.57, 19.868], [6.886, 8.66, 16.46], [8.284, 4.022, 18.065], [1.177, 4.092, 16.262], [1.745, 9.552, 15.319], [6.232, 6.31, 14.873], [8.523, 9.366, 17.178], [0.095, 2.529, 13.764], [0.244, 3.567, 17.124], [0.634, 9.333, 14.638], [3.491, 9.799, 17.326], [8.313, 2.584, 18.331], [9.774, 9.557, 16.604], [7.169, 0.802, 16.106], [5.968, 0.438, 14.54], [9.729, 4.424, 17.542]]}, "structure_after_r2SCAN": {"cell_angstrom": [10.5, 10.5, 29.0], "elements": "O Si Si Si O O O Si O O O O O O O Si O O Si Si O O Si O O Si O O Si O Si O Si O Si O O O Si O O O O O Si Si O O O Si O O O O Si O O Si O O O O O Si O Si O Si Si Si O O O O Hf O O O Hf Hf O Hf O Hf Hf O O Hf O O O O Hf O O O O Hf Hf O O O Hf O O Hf O O O O Hf O Hf Hf O O Hf Hf Hf O O O O O O O O O Hf O O Hf Hf Hf Hf O O O O Hf O O O O B O O O O Ga B O O B O O B B O O B O Ga O", "tags": "00010101100101010011101101110001011110000001000010010101011110101100010112121211111222221212111212222222112122211212121121221211112122121122211111111111111111111111", "positions_angstrom": [[7.743, 0.365, 5.799], [9.655, 6.299, 8.418], [7.18, 1.645, 6.674], [9.188, 7.089, 11.484], [1.966, 5.513, 6.001], [2.722, 3.802, 10.005], [10.245, 7.582, 7.633], [2.647, 9.431, 10.53], [1.846, 0.268, 11.085], [6.762, 8.245, 5.605], [7.498, 1.3, 8.252], [0.553, 2.526, 10.882], [8.402, 5.485, 7.767], [6.011, 10.001, 12.828], [0.429, 5.288, 8.339], [1.993, 3.111, 11.219], [3.124, 0.401, 7.026], [3.268, 7.054, 7.763], [1.336, 7.617, 12.538], [5.046, 6.078, 11.436], [8.242, 6.18, 12.406], [9.973, 4.476, 6.048], [7.364, 4.846, 12.602], [5.42, 7.506, 12.087], [5.882, 6.712, 7.592], [8.818, 2.251, 13.388], [8.775, 8.642, 11.733], [7.244, 10.205, 10.364], [1.796, 0.036, 7.895], [5.55, 1.588, 6.475], [4.544, 6.226, 8.35], [2.082, 8.074, 11.186], [3.195, 3.532, 8.442], [9.166, 6.731, 9.891], [3.423, 5.669, 13.828], [2.208, 6.752, 13.616], [8.058, 2.464, 14.773], [1.057, 1.199, 8.79], [6.973, 10.341, 8.801], [4.412, 6.795, 5.465], [4.245, 4.676, 7.968], [9.366, 8.758, 5.613], [4.045, 2.17, 8.551], [6.248, 4.99, 11.42], [7.913, 9.271, 6.194], [8.308, 4.665, 6.37], [7.144, 5.593, 5.566], [2.264, 9.379, 8.941], [2.924, 4.436, 14.773], [2.872, 6.86, 6.186], [5.365, 10.351, 8.443], [4.587, 6.379, 9.927], [7.734, 9.245, 7.842], [4.202, 9.537, 10.903], [6.051, 6.814, 5.98], [9.743, 0.187, 10.442], [7.751, 3.126, 6.344], [8.502, 10.209, 11.407], [0.551, 8.844, 13.228], [3.594, 9.022, 13.41], [6.57, 4.971, 14.04], [1.903, 3.441, 7.43], [8.24, 3.497, 12.451], [0.908, 4.65, 6.907], [3.861, 5.351, 12.3], [4.816, 9.026, 12.356], [0.64, 10.018, 6.924], [0.274, 8.526, 6.433], [4.538, 0.976, 7.593], [0.598, 0.982, 10.319], [1.712, 7.989, 5.795], [0.166, 6.649, 11.988], [0.357, 0.225, 19.597], [1.568, 5.393, 21.553], [6.42, 2.494, 15.898], [9.542, 1.898, 21.346], [6.836, 6.695, 15.658], [1.569, 8.893, 21.556], [2.584, 5.003, 16.881], [4.192, 1.898, 19.244], [2.673, 6.766, 16.205], [9.692, 5.416, 19.204], [2.627, 2.368, 18.143], [3.035, 8.892, 22.953], [5.699, 0.149, 21.851], [6.814, 1.9, 21.554], [4.287, 5.398, 21.369], [5.699, 7.147, 21.851], [2.164, 1.276, 15.698], [4.33, 0.146, 23.326], [0.024, 1.946, 17.416], [7.145, 3.649, 23.37], [9.443, 8.87, 19.162], [5.349, 3.575, 19.765], [1.247, 5.681, 18.316], [6.812, 8.899, 21.556], [4.705, 6.373, 14.593], [3.035, 1.892, 22.953], [8.292, 1.897, 22.934], [9.584, 7.148, 23.3], [7.144, 0.15, 23.369], [9.54, 5.396, 21.346], [3.034, 5.392, 22.951], [4.286, 8.898, 21.37], [8.32, 0.031, 19.333], [1.865, 0.511, 17.624], [1.887, 7.142, 23.369], [0.013, 9.451, 17.424], [1.887, 3.642, 23.369], [4.33, 7.144, 23.326], [0.455, 0.142, 21.834], [4.344, 4.995, 17.632], [3.319, 8.472, 15.43], [0.455, 3.642, 21.831], [5.376, 1.747, 17.612], [1.886, 0.142, 23.374], [4.203, 8.886, 19.122], [8.292, 5.396, 22.933], [1.673, 2.665, 14.548], [0.013, 3.567, 19.75], [9.585, 3.644, 23.302], [5.318, 9.044, 15.309], [9.582, 0.147, 23.302], [4.33, 3.646, 23.327], [5.478, 7.065, 19.664], [4.288, 1.899, 21.37], [2.765, 7.461, 19.042], [9.684, 9.301, 15.114], [5.855, 5.245, 18.868], [0.467, 7.286, 19.703], [1.57, 1.891, 21.555], [9.598, 1.767, 19.291], [0.454, 7.143, 21.831], [8.291, 8.897, 22.934], [6.765, 0.313, 18.072], [6.814, 5.398, 21.554], [8.49, 0.822, 12.596], [7.87, 4.49, 19.132], [7.145, 7.147, 23.368], [5.699, 3.648, 21.852], [9.54, 8.897, 21.346], [8.611, 7.104, 18.917], [3.045, 0.131, 19.3], [5.88, 8.967, 17.905], [1.608, 6.847, 19.001], [2.545, 2.918, 12.638], [6.856, 4.166, 17.092], [5.099, 1.895, 14.6], [5.516, 0.206, 19.71], [6.662, 8.348, 16.354], [7.94, 3.712, 17.901], [0.883, 3.78, 16.145], [1.529, 9.285, 15.304], [6.064, 6.047, 14.775], [8.298, 9.024, 17.034], [-0.082, 2.339, 13.684], [-0.089, 3.236, 16.966], [0.447, 9.164, 14.556], [3.272, 9.466, 17.194], [7.942, 2.26, 18.102], [9.534, 9.282, 16.468], [6.926, 0.494, 16.011], [5.734, 0.168, 14.5], [9.385, 4.098, 17.373]]}, "run_times": ["melt and quench of 2 cells with the learned potential PET-MAD, 64 runs (164 atoms): 2,203 to 5,410 s each on 4 vCPUs (AMD EPYC, Intel Xeon).", "r²SCAN relaxation, 128 runs (164 atoms): 99 to 746 s each on 16 vCPUs (AMD EPYC, Intel Xeon).", "HSE06 single point, 4 runs (164 atoms): 382 to 985 s each on 16 vCPUs (AMD EPYC, Intel Xeon)."]}